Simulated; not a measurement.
{"formula": "Ba2AuZn3Ge4", "space_group": "P-4m2", "property": "Mössbauer parameters", "of": {"nucleus": "197Au"}, "method": {"name": "r²SCAN", "program": "dft", "known_error": "Those of linear gold(I) were 11 to 38% too small, and those of square-planar gold(III) up to 1.9 mm/s off, most of all where the measured one is near zero."}, "notes": ["Spin–orbit coupling is left out, which can move the gradients at and beside Au. In our tests it moved some heavy elements' by next to nothing, and Bi's in Bi₂Se₃ by over half."], "values": {"sites": {"Au": {"isomer_shift_mm_per_s": null, "quadrupole_splitting_mm_per_s": -0.48, "Vzz_1e21_V_per_m2": -4.5, "asymmetry": 0, "Vzz_axis": "along c"}}}, "structure": {"cell": {"a": 4.527, "c": 10.69}, "sites": [["Ba", "2g", 0, 0.5, 0.2496], ["Au", "1a", 0, 0, 0], ["Zn", "1b", 0.5, 0.5, 0], ["Zn", "2g", 0, 0.5, 0.6274], ["Ge", "1c", 0.5, 0.5, 0.5], ["Ge", "1d", 0, 0, 0.5], ["Ge", "2g", 0, 0.5, 0.8704]], "relaxed_in": "r²SCAN", "starting_structure": "a calculated one from the Alexandria database"}, "ground_state": {"method": "r²SCAN", "program": "dft", "energy_above_hull_meV_per_atom": 41, "magnetic_order": "none"}, "notes_on_the_results": {"notes": ["The parameters are for atoms at rest. Velocities are for the γ ray of 77.3 keV. The splitting has the sign of eQVzz, for the ground level's tabulated quadrupole moment Q of +547 mb (Stone, IAEA, INDC(NDS)-0833, 2021).", "At Au the isomer shift comes out as +2.41 mm/s.", "At Au, a coarser mesh of k-points changes the quadrupole splitting by 0.03 mm/s.", "By Löwdin's projections in the DFT code, Au's d orbitals hold 9.62 electrons, and dxy + dx²−y² − (dxz + dyz)/2 − dz² is +0.02, with z along the axis of Vzz. These counts move charge from anions to cations, so they compare only between sites with like neighbours, and to about 0.03 electron. A positive imbalance makes Vzz more positive, but uneven p orbitals, which aren't counted, often outweigh it.", "The isomer shift is against a source in Pt, from the density at the nucleus by a straight line that is fitted to the measured shifts of 12 sites. It misses those by nearly a fifth of their range, so the shift isn't given as a value."]}, "run_times": {"this_property": ["r²SCAN single point with electric field gradients (10 atoms, 1,800 k-points): 2.5 min on 4 vCPUs (Intel Xeon).", "r²SCAN single point with electric field gradients on a coarser k-mesh as a check (10 atoms, 800 k-points): 47 s on 4 vCPUs (Intel Xeon).", "r²SCAN single point (10 atoms, 384 k-points): 47 s on 4 vCPUs (AMD EPYC).", "Together these used 16 vCPU-minutes."]}}